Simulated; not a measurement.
{"formula": "BaZnSi", "space_group": "P6_3/mmc", "property": "surface energy and work function", "of": {"face": "(1 0 -1 1)", "termination": "half a plane of Ba, with Zn at 0.29 Å beneath it as cut"}, "method": {"name": "r²SCAN on a slab", "program": "dft", "known_error": "In our r²SCAN tests, work functions were 0.2 eV too low on average and up to 0.7 (37 faces of 16 crystals), and five elements' mean surface energies within 21% of measurement; compounds' are untested."}, "notes": ["The surface stress is rough: in our test on one face of a metal, it went from 0.8 to 1.9 N/m with the mesh and the thickness.", "The cut leaves half of one plane on each side, and a face that ends in a whole plane can have very different values.", "The cut breaks 15.3 Ba–Zn (3.52 Å), 10.9 Ba–Si (3.52 Å) and 4.4 Zn–Si (2.51 Å) bonds per nm², for the two new faces together.", "The slab is bare and stoichiometric. A learned potential (PET-OMat) chose its cut and starting positions, from which r²SCAN relaxed it. A reconstruction may have been missed, and no other thickness was tried."], "caution": "Some of these results are doubtful; see the notes after them.", "structure": {"cell": {"a": 4.351, "c": 9.844}, "sites": [["Ba", "2a", 0, 0, 0], ["Zn", "2c", "1/3", "2/3", 0.25], ["Si", "2d", "1/3", "2/3", 0.75]], "relaxed_in": "r²SCAN", "starting_structure": "a measured one from the Crystallography Open Database", "slab": {"atoms": 48, "thickness_A": 14.1, "surface_cell": {"a": 8.7, "b": 10.76, "gamma": 78.3}}}, "values": {"surface_energy_J_per_m2": 0.76, "work_function_eV": 2.34, "tensile_surface_stress_averaged_over_directions_N_per_m": 0.3, "outer_atoms_move_out_from_slab_middle_A": {"Ba": -0.22}}, "ground_state": {"method": "r²SCAN", "program": "dft", "energy_above_hull_meV_per_atom": 0, "magnetic_order": "none"}, "notes_on_the_results": {"notes": ["Those differ slightly, which adds to the error of any difference between the runs, and can by itself fail a check.", "Another cut of this face gives 0.82 J/m², as the mean of its two sides."]}, "run_times": {"this_property": ["The learned potential PET-OMat, first guess at the structure, which DFT may not use (6 atoms): 10 s on 4 vCPUs (AMD EPYC).", "The learned potential PET-OMat, screening and relaxations of candidate slabs, 3 runs (at most 112 atoms): from 24 s (1 face) to 3.0 min (13 faces) on 16 vCPUs, summing to 4.1 min.", "r²SCAN relaxation in a fixed cell, 4 runs (cell with vacuum, 5 steps): from 21 s (24 atoms, 45 k-points) to 1.9 min (24 atoms, 36 k-points) on 16 vCPUs, summing to 3.8 min.", "r²SCAN single point, 5 runs: from 14 s (12 atoms, 728 k-points) to 1.9 min (48 atoms, 42 k-points, cell with vacuum) on 16 vCPUs, summing to 3.9 min.", "r²SCAN single point, 2 runs (6 atoms): 2.3 min (1,430 k-points) and 2.3 min (1,482 k-points) on 4 vCPUs (Intel Xeon).", "r²SCAN single point (24 atoms, 104 k-points, cell with vacuum): 1.7 min on 16 vCPUs (Intel Xeon).", "Together these used 3.9 vCPU-hours.", "These runs were for 4 cuts of its faces together."]}}